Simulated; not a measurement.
{"material": "amorphous Ge₄₆As₁₁Se₃₁S₁₂", "nominal_atomic_percent": {"As": 11.0, "Ge": 46.0, "S": 12.0, "Se": 31.0}, "how_its_cells_were_made": "A learned potential (a NEP) cooled 6 melts of about 100 atoms (starting temperature 1200 K) at 0.7 K/ps, under 0.3 GPa, and another, PET-MAD, annealed them. VASP, in r²SCAN+rVV10 without spin, then relaxed each glass's atoms and volume at 0 K. The melts were cooled under a load, which was chosen to bring six trial glasses near their measured densities. So fast a quench leaves more disorder than a real glass has, and the composition may really crystallise or unmix.", "cell": "Number 2 of 6. One cell's values scatter about the glass's.", "atoms_in_the_cell": {"As": 12, "Ge": 47, "S": 12, "Se": 32}, "structure": {"method": "A learned potential's quench, last relaxed in r²SCAN+rVV10 by our DFT code.", "cubic_cell_side_angstrom": 13.798, "positions_angstrom": {"As": [[3.44, 10.14, 4.8], [1.5, 11.61, 5.3], [3.54, 6.71, 3.12], [13.05, 9.89, 11.57], [3.36, 3.32, 1.8], [4.34, 10.68, 10.72], [3.57, 3.36, 5.74], [1.82, 5.03, 2.59], [2.79, 13.66, 5.74], [0.51, 0.78, 8.04], [2.71, 13.36, 1.68], [4.79, 2.53, 3.72]], "Ge": [[12.8, 9.72, 4.98], [6.34, 12.28, 13.61], [4.45, 6.27, 12.42], [2.99, 11.58, 8.9], [1.05, 12.83, 9.68], [2.67, 10.92, 12.51], [11.67, 3.97, 4.4], [12.87, 11.32, 9.57], [12.24, 1.09, 9.28], [12.29, 9.82, 7.6], [7.62, 6.5, 13.18], [4.42, 12.48, 7.11], [0.98, 5.61, 11.07], [4.18, 3.0, 8.4], [8.12, 5.11, 11.17], [1.54, 1.68, 1.94], [9.51, 10.09, 5.54], [11.91, 7.91, 10.78], [7.16, 7.91, 7.06], [1.32, 3.84, 4.71], [3.42, 8.85, 6.96], [1.4, 8.63, 12.83], [1.8, 2.45, 9.42], [8.91, 2.97, 8.72], [11.31, 10.98, 2.21], [1.04, 11.98, 2.88], [5.41, 0.76, 8.0], [8.13, 10.61, 0.45], [8.44, 2.39, 0.1], [8.5, 6.33, 4.37], [8.33, 1.58, 10.69], [5.45, 8.56, 0.85], [9.44, 2.74, 4.63], [10.08, 5.13, 1.44], [1.76, 13.42, 12.02], [1.95, 8.52, 3.76], [11.62, 10.96, 13.31], [5.32, 12.78, 11.42], [7.92, 0.21, 2.72], [6.62, 11.89, 6.02], [9.87, 7.32, 8.21], [4.06, 5.77, 5.39], [6.66, 4.13, 7.81], [4.08, 0.14, 3.68], [0.82, 2.03, 11.82], [11.88, 0.44, 0.69], [8.72, 13.09, 7.13]], "S": [[0.31, 7.8, 5.05], [1.82, 9.81, 8.16], [6.37, 8.22, 12.42], [12.79, 12.89, 12.88], [3.34, 7.55, 0.27], [7.06, 3.1, 11.89], [9.88, 9.86, 7.79], [10.39, 3.78, 13.57], [12.74, 12.89, 2.65], [9.28, 12.31, 1.65], [12.4, 2.26, 11.17], [6.31, 6.04, 5.77]], "Se": [[9.56, 7.98, 10.59], [9.34, 0.53, 12.49], [10.14, 4.48, 10.12], [11.99, 5.65, 2.73], [13.6, 2.32, 0.45], [5.42, 9.11, 8.23], [13.3, 4.54, 6.06], [7.12, 1.18, 6.31], [2.18, 4.17, 12.52], [10.71, 8.36, 4.53], [9.72, 4.89, 6.02], [10.08, 12.34, 5.13], [6.04, 12.45, 3.67], [11.05, 12.85, 9.61], [12.68, 6.1, 12.13], [6.0, 5.27, 0.55], [8.32, 4.22, 2.87], [2.91, 6.54, 7.28], [9.49, 10.85, 12.24], [3.89, 0.83, 11.44], [6.18, 0.6, 0.92], [12.57, 7.53, 8.48], [10.73, 1.94, 7.57], [0.61, 4.51, 9.0], [0.31, 1.82, 4.0], [9.38, 7.31, 0.76], [7.2, 9.6, 5.06], [0.91, 9.77, 1.94], [6.56, 5.87, 9.53], [6.92, 13.53, 9.74], [4.37, 10.91, 0.54], [2.15, 7.6, 10.67]]}}, "density": {"method": "The volume that VASP's r²SCAN+rVV10 gave after the learned potential's quench.", "known_error": "It was about 4% under the measured density in 32 chalcogenide glasses and films.", "g_per_cm3": 4.57}, "thermal_conductivity": {"method": "Calculated by the harmonic theory of Allen and Feldman, in r²SCAN+rVV10 without spin, by our plane-wave PAW DFT code. That relaxed the cell's atoms again at its volume, to 0.003 eV/Å, and found its force constants by perturbation theory, at 300 eV and Γ. They were interpolated to 4×4×4 wavevectors, with the long-ranged forces of the Born charges. A mode's diffusivity sums its couplings to the others by the heat flux, and we gave that sum's delta function a Gaussian's standard deviation of 0.46 meV, which is four spacings of the lower half of the modes. The modes have Bose–Einstein statistics, and the structure is frozen at every temperature. Anharmonicity, the long free paths of sound waves, any electrons' heat and a film's interfaces are left out.", "known_error": "It usually reads low, and it failed its check on changes. For about 35 chalcogenide glasses and films at room temperature, it gave a median of about 0.75 of the measured value, and 0.6 to 1.15 for eight in ten. Most bulk selenides read about 0.7, as did Ge₂Sb₂Te₅, the best-measured film, while one laboratory's films and two Te-rich glasses mostly read high. It followed the changes among bulk Ge–Ga–Se glasses, but among like tellurides it did worse than assuming none. Other temperatures are unchecked, and many such glasses soften or crystallise below 600 K.", "at_300_k_w_per_m_k": 0.202, "along_x_y_and_z_at_300_k_w_per_m_k": [0.211, 0.218, 0.178], "by_temperature_w_per_m_k": {"100 K": 0.177, "150 K": 0.191, "200 K": 0.198, "250 K": 0.201, "300 K": 0.202, "400 K": 0.204, "500 K": 0.205, "600 K": 0.206}}, "dielectric_response": {"method": "Perturbation theory in r²SCAN+rVV10 by our DFT code, on one shifted k-point, with the ions' part from the harmonic modes at Γ. One soft mode can dominate that part in a cell.", "known_error": "These weren't checked against measurements, and defect levels in a quenched cell's gap can inflate them. In 99 chalcogenide cells the electronic constant was a median 6% above that of a method in VASP, and the static one 9%. In this cell, the program warned that the k-points may be too few for this response.", "electronic_dielectric_constant": 11.9, "static_dielectric_constant": 20.6, "mean_born_charges_e": {"As": -0.36, "Ge": 1.99, "S": -2.33, "Se": -1.91}}, "run_times": ["r²SCAN+rVV10 relaxation, perturbation theory with a field and Allen–Feldman sums in our DFT code (103 atoms): 849 s on 16 vCPUs (AMD EPYC)."]}